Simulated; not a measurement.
{"conductor": "NbAs (TaAs type)", "space_group": "I4_1md (109)", "shape": "a free-standing (001) film whose faces are the two unlike sides of one cut, with the upper ending in Nb", "atoms_in_the_bare_cut's_repeat": "Nb4As4", "cover_on_the_upper_face": "N", "nominal_thickness_nm_at_r²SCAN's_lattice": 1.18, "series": ["The (001) films of NbAs (TaAs type) whose faces are the two unlike sides of one cut, with the upper ending in Nb, with N on the upper face", "Covers on the 1.18 nm (001) film of NbAs (TaAs type) whose faces are the two unlike sides of one cut, with the upper ending in Nb"], "about": "The ballistic conductance counts the channels that are open along the current, with the atoms at rest. It's the most that this perfect periodic structure could pass, with ideal contacts, and isn't a resistivity: a real line conducts far less once it's longer than a mean free path, and roughness can scatter its surface's states most.", "method": "Plane-wave PAW DFT in VASP, in r²SCAN, PBEsol, RPBE and PBEsol+SOC, at 450 eV, with the datasets N, As and Nb_pv, about 13 Å of vacuum and no dipole correction. The structure is r²SCAN's, and in PBEsol and RPBE it's scaled evenly to that method's own bulk volume, without being relaxed again. PBEsol+SOC adds spin–orbit coupling to PBEsol's converged potential, without further self-consistency. The self-consistent run, which gives the work function, has a Gaussian smearing of 0.06 eV, and k-points that span 60 Å or more. In its fixed potential we took the bands and their slopes at 289 k-points in r²SCAN. Our own script then continued each level linearly across its cell of that mesh, found the chemical potential at 300 K, and averaged the number of open channels over the electrons' energies. The bulk's values are calculated likewise, along the same direction, with our tests' finer mesh and shorter step, which may still leave them a few per cent too high. The nominal thickness is that of a layer that holds the conductor's atoms at the bulk's mean volume for an atom. The adsorption energy is over the bare film and half of a molecule of N2, at 0 K and with no zero-point energy, so a negative one binds. 1 fΩ m² is 10⁻¹⁵ Ω m², and one quantum is 77.5 µS.", "structure_found_by": "It's a flat cut through the crystal. It keeps r²SCAN's bulk lattice along its plane, in the shortest repeat. PBEsol relaxed all its atoms, both as cut and from a shaken start with no symmetry. The shaken one ended no lower, to within 5 meV, so r²SCAN then relaxed the other. Longer repeats and other packings weren't searched, so it needn't be the lowest form, and a real film might reconstruct or break up. One N atom in each repeat was then set on the upper face at 6 places in turn, and the whole film was shaken and relaxed in PBEsol. Those ended up to 0.40 eV apart, and r²SCAN relaxed the lowest, in any symmetry that it nearly had and that cost it no energy. Other coverages, other orders and starts beneath the face weren't tried. The cover has one atom in each repeat of the bare film, or 8.3 per nm². It's perfectly ordered, so it changes the bands but scatters nothing. Its atoms lie 3.5 Å apart, in rows that are 3.5 Å apart and run at 0° to [010] and 90° to [100]. r²SCAN's relaxation has 0.1 eV of smearing, and k-points that span 40 Å or more. With those it also tried a start with parallel moments and one with mixed signs. No moment of 0.1 μB stayed that lowers the cell by 3 meV, so the final runs start with no spin. The bare film, with which it's compared, is magnetic.", "tests": "Our sums gave free electrons' exact conductance within 1% in one, two and three dimensions, but they can miscount at a node or a small gap, usually upwards, unless the mesh there is very fine. Several metals' bulk conductances are within about 1% of those that a second code, our DFT code, gave by another method, and CoSi's and CuAl2's within 3%. A finer mesh moved most tested bulks' by at most about 1%. In seven films, of Cu, Ru, Mo, NiAl, MoP, CoSi and NbAs, a cutoff of 600 eV, 5 Å more vacuum, denser k-points or a finer mesh for the bands moved r²SCAN's conductance by at most 1.1%, its excess energy by 0.4% and its work function by 0.03 eV (0.7%). ", "lab_check": "The conductance hasn't been checked against measurements. The work functions missed our check, on 24 clean faces of ten elements, in films of 1.5 nm or more, against Derry, Kern and Worth's recommended values (as arXiv:1902.07811 quotes them). On average r²SCAN's were 0.28 eV (5.9%) off, PBEsol's 0.20 eV (4.2%) and RPBE's 0.41 eV (8.7%), mostly too low, where our mark was 5%. Their changes between faces were 38 to 43% off, against a mark of 35%, though about 89% had the right sign.", "doubts": ["Some of these results are doubtful; see the notes after them."], "results": {"r²SCAN": {"ballistic_conductance_along": {"[010]": {"in_quanta_of_2e2_over_h_per_nm_of_width": 4.74, "per_area_of_the_cross_section_per_fOhm_m2": 0.311, "the_bulk's_per_fOhm_m2": 0.0468, "over_the_bulk's": 6.65, "over_the_bare_film's": 1.24, "quanta_with_the_chemical_potential_shifted_by_eV": {"-0.2": 6.67, "-0.1": 6.59, "+0.1": 3.8, "+0.2": 3.01}, "conductivity_over_the_bulk's_if_all_states_had_one_lifetime": 4.7}, "[100]": {"in_quanta_of_2e2_over_h_per_nm_of_width": 6.26, "per_area_of_the_cross_section_per_fOhm_m2": 0.411, "the_bulk's_per_fOhm_m2": 0.0468, "over_the_bulk's": 8.79, "over_the_bare_film's": 1.43, "quanta_with_the_chemical_potential_shifted_by_eV": {"-0.2": 7.31, "-0.1": 7.58, "+0.1": 4.88, "+0.2": 4.61}, "conductivity_over_the_bulk's_if_all_states_had_one_lifetime": 6.96}}, "density_of_states_at_the_chemical_potential_per_eV_and_atom_of_the_conductor": 0.46, "the_bulk's_density_of_states": 0.0445, "mean_of_the_two_faces'_work_functions_eV": 5.99, "adsorption_energy_eV_per_atom": -0.65}, "PBEsol": {"lengths_scaled_by": 0.9915, "ballistic_conductance_along": {"[010]": {"in_quanta_of_2e2_over_h_per_nm_of_width": 5.25, "per_area_of_the_cross_section_per_fOhm_m2": 0.348, "the_bulk's_per_fOhm_m2": 0.0501, "over_the_bulk's": 6.95, "over_the_bare_film's": 0.952, "quanta_with_the_chemical_potential_shifted_by_eV": {"-0.2": 7.2, "-0.1": 6.76, "+0.1": 4.09, "+0.2": 3.38}, "conductivity_over_the_bulk's_if_all_states_had_one_lifetime": 4.94}, "[100]": {"in_quanta_of_2e2_over_h_per_nm_of_width": 6.98, "per_area_of_the_cross_section_per_fOhm_m2": 0.463, "the_bulk's_per_fOhm_m2": 0.0501, "over_the_bulk's": 9.24, "over_the_bare_film's": 1.13, "quanta_with_the_chemical_potential_shifted_by_eV": {"-0.2": 8.06, "-0.1": 8.12, "+0.1": 5.17, "+0.2": 4.54}, "conductivity_over_the_bulk's_if_all_states_had_one_lifetime": 7.04}}, "density_of_states_at_the_chemical_potential_per_eV_and_atom_of_the_conductor": 0.517, "the_bulk's_density_of_states": 0.0483, "mean_of_the_two_faces'_work_functions_eV": 5.86, "adsorption_energy_eV_per_atom": -0.85}, "RPBE": {"lengths_scaled_by": 1.0074, "ballistic_conductance_along": {"[010]": {"in_quanta_of_2e2_over_h_per_nm_of_width": 4.92, "per_area_of_the_cross_section_per_fOhm_m2": 0.321, "the_bulk's_per_fOhm_m2": 0.0495, "over_the_bulk's": 6.49, "over_the_bare_film's": 1.16, "quanta_with_the_chemical_potential_shifted_by_eV": {"-0.2": 6.85, "-0.1": 6.92, "+0.1": 3.84, "+0.2": 3.05}, "conductivity_over_the_bulk's_if_all_states_had_one_lifetime": 4.62}, "[100]": {"in_quanta_of_2e2_over_h_per_nm_of_width": 6.5, "per_area_of_the_cross_section_per_fOhm_m2": 0.424, "the_bulk's_per_fOhm_m2": 0.0495, "over_the_bulk's": 8.58, "over_the_bare_film's": 1.36, "quanta_with_the_chemical_potential_shifted_by_eV": {"-0.2": 7.58, "-0.1": 7.73, "+0.1": 4.96, "+0.2": 4.37}, "conductivity_over_the_bulk's_if_all_states_had_one_lifetime": 6.64}}, "density_of_states_at_the_chemical_potential_per_eV_and_atom_of_the_conductor": 0.54, "the_bulk's_density_of_states": 0.0529, "mean_of_the_two_faces'_work_functions_eV": 5.69, "adsorption_energy_eV_per_atom": -0.43}, "PBEsol+SOC": {"lengths_scaled_by": 0.9915, "ballistic_conductance_along": {"[010]": {"in_quanta_of_2e2_over_h_per_nm_of_width": 5.23, "per_area_of_the_cross_section_per_fOhm_m2": 0.347, "the_bulk's_per_fOhm_m2": 0.0419, "over_the_bulk's": 8.27, "quanta_with_the_chemical_potential_shifted_by_eV": {"-0.2": 7.14, "-0.1": 6.66, "+0.1": 4.05, "+0.2": 3.33}, "conductivity_over_the_bulk's_if_all_states_had_one_lifetime": 6.42}, "[100]": {"in_quanta_of_2e2_over_h_per_nm_of_width": 6.86, "per_area_of_the_cross_section_per_fOhm_m2": 0.455, "the_bulk's_per_fOhm_m2": 0.0419, "over_the_bulk's": 10.8, "quanta_with_the_chemical_potential_shifted_by_eV": {"-0.2": 8.07, "-0.1": 8.05, "+0.1": 5.12, "+0.2": 4.53}, "conductivity_over_the_bulk's_if_all_states_had_one_lifetime": 9.05}}, "density_of_states_at_the_chemical_potential_per_eV_and_atom_of_the_conductor": 0.514, "the_bulk's_density_of_states": 0.0473}}, "agreement_on_the_conductance_per_area": {"[010]": {"range_across_methods_as_percent_of_their_mean": 11, "it_is": "above the bulk's in every method"}, "[100]": {"range_across_methods_as_percent_of_their_mean": 12, "it_is": "above the bulk's in every method"}}, "inside_the_film": {"about": "In r²SCAN. The shares of the conductance along [010] weigh each state by its projections on the atoms' spheres, which favour d orbitals.", "layers": 8, "spacings_of_the_top_layers_in_the_bulk_and_here_A": [[0.968, 1.217], [1.978, 1.919], [0.968, 0.986]], "the_cover": {"atoms_per_nm2": 8.3, "height_over_the_conductor's_highest_atom_A": 0.97, "bonds_within_1.25_times_its_shortest_A": {"Nb": [1.99, 1.99]}, "percent_of_the_conductance": 8.5}, "percent_of_the_conductance_by_layer_from_the_top": [["Nb", 14.9], ["As", 6.6], ["Nb", 21.7], ["As", 2.9], ["Nb", 16.4], ["As", 2.6], ["Nb", 14.8], ["As", 11.6]]}, "structure_in_r²SCAN": {"repeat_A": [[3.4692, 0.0, 0.0], [0.0, 3.4692, 0.0]], "currents'_directions": {"[010]": [1.0, 0.0, 0.0], "[100]": [0.0, -1.0, 0.0]}, "atoms_A": [["As", 0.015, 1.74, 7.393], ["Nb", 1.75, 0.005, 8.394], ["As", 0.015, 0.005, 10.374], ["Nb", 1.75, 1.74, 11.367], ["As", 1.75, 0.005, 13.338], ["Nb", 0.015, 1.74, 14.324], ["As", 1.75, 1.74, 16.243], ["Nb", 0.015, 0.005, 17.46], ["N", 0.015, 1.74, 18.425]]}, "notes_on_the_results": {"doubts": ["Of the bare film. It has moments in r²SCAN, unlike the bulk in these runs. r²SCAN tends to overestimate a metal's moments, so they may be too large or spurious."]}, "run_times": ["r²SCAN relaxation of a bulk crystal, in VASP, 2 runs (4 atoms): 49 to 277 s each on 16 vCPUs (AMD EPYC).", "r²SCAN bands of a bulk crystal, in VASP (4 atoms): 8,225 s on 32 vCPUs (AMD EPYC).", "PBEsol relaxation of a bulk crystal, in VASP, 2 runs (4 atoms): 22 to 97 s each on 16 vCPUs (AMD EPYC, Intel Xeon).", "PBEsol bands of a bulk crystal, in VASP (4 atoms): 2,937 s on 32 vCPUs (AMD EPYC).", "RPBE relaxation of a bulk crystal, in VASP, 2 runs (4 atoms): 27 to 112 s each on 16 vCPUs (AMD EPYC, Intel Xeon).", "RPBE bands of a bulk crystal, in VASP (4 atoms): 5,113 s on 32 vCPUs (AMD EPYC).", "PBEsol bands with spin–orbit coupling of a bulk crystal, in VASP (4 atoms): 16,429 s on 32 vCPUs (AMD EPYC).", "PBEsol relaxation of a film, in VASP, 9 runs (8 to 9 atoms): 49 to 861 s each on 16 vCPUs (AMD EPYC, Intel Xeon).", "r²SCAN relaxation of a film, in VASP, 3 runs (8 to 9 atoms): 535 to 678 s each on 16 vCPUs (AMD EPYC).", "r²SCAN single point of a film, in VASP, 6 runs (8 to 9 atoms): 386 to 1,028 s each on 16 vCPUs (AMD EPYC, Intel Xeon).", "r²SCAN bands of a film, in VASP, 2 runs (8 to 9 atoms): 1,404 to 6,274 s each on 16 vCPUs (AMD EPYC).", "r²SCAN single point of a bulk crystal, in VASP (4 atoms): 92 s on 16 vCPUs (AMD EPYC).", "PBEsol bands of a film, in VASP, 2 runs (8 to 9 atoms): 498 to 941 s each on 16 vCPUs (AMD EPYC, Intel Xeon).", "PBEsol single point of a film, in VASP, 2 runs (8 atoms): 232 to 265 s each on 16 vCPUs (AMD EPYC, Intel Xeon).", "PBEsol single point of a bulk crystal, in VASP (4 atoms): 50 s on 16 vCPUs (AMD EPYC).", "RPBE bands of a film, in VASP, 2 runs (8 to 9 atoms): 1,081 to 2,038 s each on 16 vCPUs (AMD EPYC).", "RPBE single point of a film, in VASP, 2 runs (8 atoms): 423 to 1,498 s each on 16 vCPUs (AMD EPYC).", "RPBE single point of a bulk crystal, in VASP (4 atoms): 41 s on 16 vCPUs (AMD EPYC).", "PBEsol relaxation of a film, in VASP, which ended unfinished (9 atoms): 1,418 s on 16 vCPUs (AMD EPYC).", "r²SCAN relaxation of a molecule, in VASP, 2 runs (2 atoms): 21 to 35 s each on 16 vCPUs (AMD EPYC).", "r²SCAN single point of a molecule, in VASP (2 atoms): 20 s on 16 vCPUs (AMD EPYC).", "PBEsol relaxation of a molecule, in VASP, 2 runs (2 atoms): 8 to 25 s each on 16 vCPUs (AMD EPYC, Intel Xeon).", "PBEsol single point of a molecule, in VASP (2 atoms): 11 s on 16 vCPUs (AMD EPYC).", "RPBE relaxation of a molecule, in VASP, 2 runs (2 atoms): 7 to 18 s each on 16 vCPUs (AMD EPYC, Intel Xeon).", "RPBE single point of a molecule, in VASP (2 atoms): 19 s on 16 vCPUs (AMD EPYC).", "PBEsol bands with spin–orbit coupling of a film, in VASP (9 atoms): 1,987 s on 16 vCPUs (Intel Xeon)."]}